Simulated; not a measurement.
{"material": "amorphous Sn₆₅Zn₁₉In₁₆ oxide", "family": "amorphous oxide semiconductors", "design": {"base": "Sn", "second": "Zn", "second_percent": 19, "third": "In", "third_percent": 16, "fourth": null, "fourth_percent": 0}, "nominal_atomic_percent": {"In": 5.86, "O": 63.37, "Sn": 23.81, "Zn": 6.96}, "method": "One cell of this glass, which learned potentials quenched from the melt and DFT then relaxed. One cell's values scatter about the glass's. Springs kept the hot anions from pairing. So fast a quench leaves more disorder than a real glass has, and the composition may really crystallise or unmix. VASP then calculated the cells in r²SCAN+rVV10 at one k-point, without spin. A cell counts as relaxed if no force is over 0.15 eV/Å. A learned potential proposes how the ions follow a strain or a field, and directions in which it slides are pinned. That can leave one cell's modulus a fifth too high. The moduli are Voigt's averages, an upper bound. Neighbours are counted within 1.32 times the cation's usual distance to its three nearest anions, and their means are over the cations. The mean bond length averages each kind of bond's median. The formation energy is from the elements' crystals and molecules, whose runs had their own cutoff and k-meshes, with no correction. The electrons' responses are plain r²SCAN's. ε∞ is from our DFT code, by perturbation theory on a 3×3×3 mesh, with the cells as VASP had relaxed them. The ions' part of κ is VASP's, with Born charges from a finite field at one k-point. The spectrum is VASP's, of independent electrons on a 3×3×3 mesh, with the empty bands raised by HSE06's shift. Tauc's line is fitted where α is 30,000 to 200,000 per cm, and no gap is given where it ends well below the cells' lowest transitions. The index is at 633 nm, from our DFT code's ε∞, with that spectrum's dispersion.", "check_against_measurements": {"summary": "Against measurements on dense films and bulk glasses of oxides and oxynitrides, this method's mean error, and its root-mean-square error in a change, were: density 1% low and 5% (45 cases); Young's modulus 18% low and 21% (29 cases); index 1% high and 3% (34 cases); dielectric constant κ 3% low and 37% (76 cases); Tauc gap 13% low and 23% (31 cases, and 1 with no value). Over amorphous materials of all sorts, they were 1% high and 2% for 50 bond lengths, and 1% high and 13% for 53 coordination numbers. No formation energy or thermal conductivity was compared. Those cases had ε∞ from VASP's finite field at one k-point, so the index and κ with our DFT code's ε∞ haven't been compared with measurements.", "properties": {"density": {"bar": "met", "least_change_taken_as_resolved": "12%"}, "Young's modulus": {"bar": "missed, with an error in a change of 21% (23% among films), against a bar of 11% and 64% for predicting no change", "least_change_taken_as_resolved": "26%"}, "refractive index": {"bar": "missed, with an error in a change of 4.1% among films, against a bar of 3.5% and 19% for predicting no change", "least_change_taken_as_resolved": "7%"}, "dielectric constant κ": {"bar": "missed, with an error in a change of 37% (45% among films), against a bar of 15% and 90% for predicting no change", "least_change_taken_as_resolved": "57%"}, "mean bond length": {"bar": "missed, with an error in a change of 2.7% among films, against a bar of 2% and 22% for predicting no change", "least_change_taken_as_resolved": "4%"}, "mean coordination number": {"bar": "missed, with an error in a change of 13% (15% among films), against a bar of 10% and 69% for predicting no change", "least_change_taken_as_resolved": "17%"}}}, "atoms_in_the_cell": {"In": 6, "O": 64, "Sn": 24, "Zn": 7}, "density_g_per_cm3": 6.441, "youngs_modulus_gpa": 111.549, "mean_coordination": 5.378, "mean_bond_length_angstrom": 2.066, "formation_energy_ev_per_atom": -1.724, "static_dielectric_constant": 13.238, "refractive_index": 2.142, "tauc_gap_ev": 2.028, "bulk_modulus_gpa": 106.131, "shear_modulus_gpa": 42.1, "electronic_dielectric_constant": 4.33, "hse06_gap_between_levels_at_gamma_ev": 1.884, "failures": [], "structure_from_the_learned_potential": {"cubic_cell_side_angstrom": 10.914, "positions_angstrom": {"In": [[1.903, 5.295, 4.711], [10.592, 8.882, 7.727], [2.528, 1.889, 7.518], [8.306, 2.802, 8.872], [10.083, 10.307, 4.359], [6.807, 4.862, 3.933]], "O": [[7.215, 6.686, 8.537], [2.013, 4.661, 2.73], [2.897, 1.5, 5.53], [0.155, 6.212, 3.84], [2.84, 7.297, 4.108], [4.59, 5.576, 8.114], [3.967, 8.274, 1.553], [0.244, 0.553, 5.746], [0.635, 3.491, 5.284], [9.859, 4.184, 1.843], [2.238, 10.58, 0.729], [8.163, 1.996, 0.608], [5.894, 5.86, 5.666], [1.653, 6.603, 6.38], [5.427, 6.418, 10.725], [9.608, 8.664, 3.25], [6.961, 4.297, 1.887], [4.331, 8.532, 9.638], [5.782, 3.284, 10.377], [5.874, 3.201, 5.035], [6.114, 0.595, 6.139], [8.119, 4.74, 10.153], [9.083, 10.232, 7.208], [4.386, 2.755, 7.938], [8.698, 2.043, 6.629], [6.813, 1.539, 3.012], [7.493, 10.028, 1.368], [3.104, 2.054, 10.566], [1.46, 9.808, 3.783], [5.849, 8.946, 7.413], [6.831, 4.039, 7.855], [10.764, 8.505, 5.636], [6.822, 1.122, 8.951], [1.936, 1.783, 2.604], [7.534, 9.577, 9.481], [7.545, 7.297, 0.662], [5.326, 0.819, 0.488], [10.285, 1.456, 3.421], [3.896, 0.286, 8.386], [9.151, 5.744, 6.082], [1.018, 0.91, 8.517], [0.191, 9.285, 9.837], [0.508, 2.307, 0.153], [1.796, 9.134, 7.404], [8.104, 8.179, 5.747], [6.182, 8.593, 3.743], [4.499, 10.855, 3.154], [1.869, 3.821, 8.487], [8.026, 10.823, 4.441], [9.454, 1.073, 9.349], [3.785, 9.342, 5.835], [8.435, 3.479, 4.434], [10.082, 0.15, 0.858], [2.183, 6.848, 9.285], [9.835, 3.964, 8.003], [1.637, 7.417, 0.994], [3.3, 4.99, 0.223], [0.588, 5.157, 10.834], [4.969, 5.65, 3.107], [3.238, 4.452, 6.106], [8.226, 6.238, 3.202], [4.479, 2.765, 2.124], [10.011, 6.851, 1.013], [10.238, 7.073, 8.659]], "Sn": [[4.618, 7.552, 3.269], [3.765, 9.299, 7.905], [2.582, 5.549, 7.763], [0.48, 5.637, 1.94], [0.716, 0.29, 10.409], [5.165, 4.106, 6.644], [1.896, 3.684, 10.48], [3.536, 7.067, 10.855], [7.404, 1.795, 5.009], [10.007, 2.161, 1.602], [6.528, 10.439, 3.058], [6.142, 5.086, 9.476], [9.678, 3.812, 5.988], [4.899, 1.627, 9.539], [8.28, 0.083, 10.685], [9.434, 7.152, 4.608], [1.217, 1.686, 4.41], [0.371, 7.244, 10.304], [3.503, 1.052, 1.626], [1.902, 8.597, 5.385], [6.296, 2.534, 1.33], [6.734, 7.272, 6.711], [7.163, 10.495, 7.598], [8.349, 5.531, 1.15]], "Zn": [[6.485, 8.06, 10.117], [8.537, 8.378, 1.789], [2.051, 9.103, 2.069], [9.004, 5.69, 8.331], [10.226, 0.922, 7.444], [4.316, 0.219, 5.156], [3.83, 4.529, 2.051]]}}, "structure_relaxed_by_dft": {"cubic_cell_side_angstrom": 10.897, "positions_angstrom": {"In": [[1.905, 5.279, 4.697], [10.56, 8.865, 7.721], [2.521, 1.89, 7.495], [8.303, 2.814, 8.887], [10.065, 10.289, 4.379], [6.794, 4.855, 3.924]], "O": [[7.197, 6.69, 8.515], [2.0, 4.624, 2.717], [2.909, 1.494, 5.512], [0.151, 6.19, 3.834], [2.816, 7.281, 4.091], [4.583, 5.582, 8.101], [3.971, 8.264, 1.565], [0.263, 0.557, 5.754], [0.643, 3.476, 5.274], [9.84, 4.175, 1.833], [2.227, 10.549, 0.727], [8.147, 2.001, 0.595], [5.867, 5.871, 5.647], [1.65, 6.595, 6.372], [5.411, 6.396, 10.727], [9.594, 8.657, 3.254], [6.946, 4.295, 1.881], [4.324, 8.527, 9.632], [5.773, 3.287, 10.352], [5.871, 3.201, 5.025], [6.099, 0.598, 6.118], [8.11, 4.738, 10.133], [9.082, 10.23, 7.179], [4.381, 2.755, 7.916], [8.669, 2.038, 6.615], [6.814, 1.533, 2.993], [7.468, 10.009, 1.36], [3.1, 2.048, 10.541], [1.459, 9.808, 3.795], [5.827, 8.952, 7.398], [6.831, 4.04, 7.837], [10.742, 8.481, 5.632], [6.82, 1.128, 8.937], [1.931, 1.764, 2.589], [7.54, 9.561, 9.45], [7.545, 7.299, 0.645], [5.322, 0.811, 0.475], [10.264, 1.446, 3.429], [3.893, 0.286, 8.366], [9.133, 5.722, 6.066], [1.03, 0.915, 8.519], [0.181, 9.266, 9.831], [0.508, 2.297, 0.179], [1.78, 9.132, 7.401], [8.113, 8.168, 5.77], [6.169, 8.576, 3.782], [4.495, 10.82, 3.143], [1.858, 3.817, 8.466], [8.01, 10.799, 4.437], [9.453, 1.075, 9.344], [3.778, 9.298, 5.829], [8.434, 3.469, 4.411], [10.05, 0.135, 0.867], [2.185, 6.845, 9.271], [9.836, 3.948, 7.986], [1.641, 7.399, 1.001], [3.282, 4.98, 0.209], [0.567, 5.146, 10.802], [4.955, 5.64, 3.101], [3.237, 4.448, 6.092], [8.208, 6.232, 3.199], [4.467, 2.751, 2.128], [10.001, 6.848, 1.017], [10.226, 7.052, 8.643]], "Sn": [[4.609, 7.541, 3.284], [3.744, 9.285, 7.901], [2.58, 5.544, 7.754], [0.477, 5.617, 1.934], [0.703, 0.288, 10.399], [5.16, 4.109, 6.632], [1.88, 3.672, 10.46], [3.533, 7.06, 10.848], [7.393, 1.794, 4.987], [9.979, 2.151, 1.613], [6.521, 10.409, 3.057], [6.137, 5.092, 9.46], [9.667, 3.793, 5.974], [4.892, 1.63, 9.514], [8.256, 0.086, 10.663], [9.417, 7.139, 4.6], [1.228, 1.671, 4.397], [0.372, 7.232, 10.29], [3.499, 1.036, 1.612], [1.888, 8.576, 5.383], [6.279, 2.534, 1.322], [6.702, 7.284, 6.695], [7.161, 10.491, 7.575], [8.331, 5.534, 1.147]], "Zn": [[6.47, 8.059, 10.103], [8.555, 8.377, 1.767], [2.048, 9.081, 2.087], [8.984, 5.686, 8.278], [10.224, 0.942, 7.444], [4.316, 0.199, 5.154], [3.826, 4.52, 2.034]]}}, "run_times": ["r²SCAN response to a field in our DFT code, 4 runs (101 atoms): 28 to 46 s each on one H100."]}